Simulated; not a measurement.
{"formula": "C8H12Li2N2O13", "space_group": "P2_1/m", "property": "electric field gradients and quadrupole couplings", "method": {"name": "r²SCAN+rVV10", "program": "dft", "known_error": "In our tests on 74 crystals, 83 quadrupole couplings of various elements lay typically 10% from the measured ones, and within 25% four times in five, though small ones can be far off."}, "notes": ["The gradients are for atoms at rest. Vzz is the tensor's principal value of largest size. A coupling is the size of eQVzz/h, for the isotope's tabulated quadrupole moment Q (Stone, IAEA, INDC(NDS)-0833, 2021). A site's number counts its element's sites in the structure's order.", "Our tests had no ²H, and no ¹⁴N in a molecule. Where water or a CH₃, NH₃ or NH₄ group turns, a measured coupling is an average, and can be far smaller.", "The remaining notes are on the crystal's structure and ground state.", "The gap in r²SCAN+rVV10 is typically 20 to 30% too narrow, by our tests."], "caution": "Some of these results are doubtful; see the notes after them.", "structure": {"cell": {"a": 6.543, "b": 11.661, "c": 8.536, "beta": 99.93}, "sites": [["Li", "2e", 0.1259, 0.25, 0.4483], ["Li", "2e", 0.6645, 0.25, 0.4406], ["C", "4f", 0.1733, 0.0469, 0.9102], ["C", "4f", 0.256, 0.1505, 0.0103], ["C", "4f", 0.3882, 0.1506, 0.1597], ["C", "4f", 0.4879, 0.0519, 0.2627], ["O", "2e", 0.4357, 0.25, 0.5849], ["O", "2e", 0.9117, 0.25, 0.2374], ["O", "2e", 0.9213, 0.25, 0.6016], ["O", "4f", 0.0666, 0.0641, 0.7788], ["O", "4f", 0.1594, 0.0857, 0.4214], ["O", "4f", 0.2192, 0.5537, 0.9656], ["O", "4f", 0.3823, 0.5757, 0.6204], ["O", "4f", 0.4383, 0.5526, 0.2212], ["N", "2e", 0.196, 0.25, 0.9416], ["N", "2e", 0.4489, 0.25, 0.2265], ["H", "4f", 0.0324, 0.6844, 0.3298], ["H", "4f", 0.0605, 0.0372, 0.3525], ["H", "4f", 0.1297, 0.6835, 0.8292], ["H", "4f", 0.2372, 0.0334, 0.4986], ["H", "4f", 0.3305, 0.5552, 0.1061], ["H", "4f", 0.4685, 0.1835, 0.6533]], "relaxed_in": "r²SCAN+rVV10", "starting_structure": "a measured one from the Crystallography Open Database"}, "values": {"sites": {"Li1": {"Vzz_1e21_V_per_m2": -0.159, "asymmetry": 0.31, "isotope": "7Li", "quadrupole_coupling_size_MHz": 0.154, "highest_NQR_line_MHz": 0.078}, "Li2": {"Vzz_1e21_V_per_m2": -0.135, "asymmetry": 0.1, "isotope": "7Li", "quadrupole_coupling_size_MHz": 0.131, "highest_NQR_line_MHz": 0.066}, "C1": {"Vzz_1e21_V_per_m2": 3.4, "asymmetry": 0.3}, "C2": {"Vzz_1e21_V_per_m2": 2.57, "asymmetry": 0.38}, "C3": {"Vzz_1e21_V_per_m2": 2.71, "asymmetry": 0.33}, "C4": {"Vzz_1e21_V_per_m2": 3.44, "asymmetry": 0.48}, "O1": {"Vzz_1e21_V_per_m2": -13.9, "asymmetry": 0.84, "isotope": "17O", "quadrupole_coupling_size_MHz": 8.59, "highest_NQR_line_MHz": 2.33}, "O2": {"Vzz_1e21_V_per_m2": -14.4, "asymmetry": 0.81, "isotope": "17O", "quadrupole_coupling_size_MHz": 8.89, "highest_NQR_line_MHz": 2.43}, "O3": {"Vzz_1e21_V_per_m2": -12.7, "asymmetry": 0.8, "isotope": "17O", "quadrupole_coupling_size_MHz": 7.84, "highest_NQR_line_MHz": 2.14}, "O4": {"Vzz_1e21_V_per_m2": -13.5, "asymmetry": 0.35, "isotope": "17O", "quadrupole_coupling_size_MHz": 8.36, "highest_NQR_line_MHz": 2.45}, "O5": {"Vzz_1e21_V_per_m2": -13.3, "asymmetry": 0.84, "isotope": "17O", "quadrupole_coupling_size_MHz": 8.25, "highest_NQR_line_MHz": 2.24}, "O6": {"Vzz_1e21_V_per_m2": 10.4, "asymmetry": 0.76, "isotope": "17O", "quadrupole_coupling_size_MHz": 6.44, "highest_NQR_line_MHz": 1.77}, "O7": {"Vzz_1e21_V_per_m2": -13.7, "asymmetry": 0.29, "isotope": "17O", "quadrupole_coupling_size_MHz": 8.46, "highest_NQR_line_MHz": 2.5}, "O8": {"Vzz_1e21_V_per_m2": 11.1, "asymmetry": 0.16, "isotope": "17O", "quadrupole_coupling_size_MHz": 6.87, "highest_NQR_line_MHz": 2.05}, "N1": {"Vzz_1e21_V_per_m2": -11.6, "asymmetry": 0.46, "Vzz_axis": "at 61° to its shortest bond (to C)", "isotope": "14N", "quadrupole_coupling_size_MHz": 5.73, "highest_NQR_line_MHz": 4.95}, "N2": {"Vzz_1e21_V_per_m2": -11.0, "asymmetry": 0.42, "Vzz_axis": "at 61° to its shortest bond (to C)", "isotope": "14N", "quadrupole_coupling_size_MHz": 5.44, "highest_NQR_line_MHz": 4.64}, "H1": {"Vzz_1e21_V_per_m2": 3.47, "asymmetry": 0.11, "isotope": "2H", "quadrupole_coupling_size_MHz": 0.24, "highest_NQR_line_MHz": 0.187}, "H2": {"Vzz_1e21_V_per_m2": 3.53, "asymmetry": 0.14, "isotope": "2H", "quadrupole_coupling_size_MHz": 0.244, "highest_NQR_line_MHz": 0.191}, "H3": {"Vzz_1e21_V_per_m2": 3.8, "asymmetry": 0.12, "isotope": "2H", "quadrupole_coupling_size_MHz": 0.263, "highest_NQR_line_MHz": 0.205}, "H4": {"Vzz_1e21_V_per_m2": 3.63, "asymmetry": 0.13, "isotope": "2H", "quadrupole_coupling_size_MHz": 0.251, "highest_NQR_line_MHz": 0.196}, "H5": {"Vzz_1e21_V_per_m2": 0.72, "asymmetry": 0.63, "isotope": "2H", "quadrupole_coupling_size_MHz": 0.05, "highest_NQR_line_MHz": 0.045}, "H6": {"Vzz_1e21_V_per_m2": 3.83, "asymmetry": 0.12, "isotope": "2H", "quadrupole_coupling_size_MHz": 0.265, "highest_NQR_line_MHz": 0.207}}}, "ground_state": {"method": "r²SCAN+rVV10", "program": "dft", "energy_above_hull_meV_per_atom": 116, "magnetic_order": "none"}, "notes_on_the_results": {"notes": ["By Löwdin's projections, N1's p orbital along the axis of Vzz holds 1.62 electrons, and the two across it 1.10 each on average; N2's p orbital along the axis of Vzz holds 1.62 electrons, and the two across it 1.12 each on average. These counts move charge from anions to cations, so they compare only between sites with like neighbours, and to about 0.03 electron. In our tests such counts followed large changes of a gradient, but not always those of about 10%.", "Where the asymmetry is near 1, Vzz's sign and axis say little.", "The remaining notes are on the crystal's structure and ground state.", "Its volume ends 7% smaller than in the measured structure from which it began. The calculation leaves out thermal and zero-point expansion."]}, "run_times": {"this_property": ["r²SCAN+rVV10 single point with electric field gradients (74 atoms, 60 k-points): 27 s on 16 vCPUs (AMD EPYC).", "r²SCAN+rVV10 single point (74 atoms, 60 k-points): 41 s on 16 vCPUs (AMD EPYC).", "Together these used 18 vCPU-minutes."]}}